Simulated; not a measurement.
{"material": "PtSSe (S–Pt–Se from the bottom) on HfS₂, parallel", "series": ["One layer on HfS₂, parallel, on a common lattice: the upper layer changes", "PtSSe (S–Pt–Se from the bottom) on one layer, parallel, on a common lattice: the lower layer changes"], "method": "Plane-wave PAW DFT in VASP, with static nuclei and a dipole correction, for a free-standing stack. It's relaxed in r²SCAN+rVV10 at 400 eV and 12×12 k-points, and again in each of rev-vdW-DF2, optB86b-vdW and LDA, on that method's own lattice. The layers are strained to one lattice, at which their tensions cancel, so there is no moiré. HSE06-D3(BJ) gives single points on the r²SCAN+rVV10 structures, at 350 eV and 9×9 k-points. Levels are generalised Kohn–Sham ones, on the mesh and the lines of symmetry, or for HSE06 on its mesh and at the main method's edges and valleys. Spin–orbit coupling is left out unless it's named, and starts with spin were tried in r²SCAN+rVV10. Each layer's type of structure is assumed, and it may never have been made in that form. The whole upper layer is shifted along the cell's long diagonal, and at each shift only its mean place in the plane is held. Each stacking keeps its symmetry, which in the hollows is threefold. Barriers and stresses are read from a Fourier series through those energies and slopes. Real bilayers switch by moving their walls, so the barrier gives no coercive field. The FFT grids are set by hand, so that compared runs share them, and VASP warns wherever one is under its accurate size.", "definitions": "In the eclipsed stacking the facing anions lie over each other, and the hollow ones are a third and two thirds of the cell's long diagonal from it. A stacking's letters are its planes' sites from the bottom, with capitals for the anions and a space between layers. Two layers are parallel if the sites run the same way from the first plane of each to its second. The binding energy is against the layers alone on the same lattice, per area of one interface, and a spacing is between the facing planes of atoms. The potential's step is the electrostatic potential in the vacuum above less that below, and so is positive where the dipole points up. An electron's vacuum level is that much higher below than above. The polarisation is the dipole per area, which is ε₀ times the step. The moved electrons are those that cross the middle of a gap as the layers are put together.", "known_errors": ["Against measurements, r²SCAN+rVV10's mean absolute error, as a share of their mean, is 16% for the steps of BN's and four dichalcogenides' parallel stacks of 2 to 6 layers (chiefly Wang et al., arXiv:2108.07659, and Cao et al., arXiv:2407.20303; 14 values, mostly too low; 18% in changes between like cases, with 13 of 16 the right way; mark met); 2.8% for a BN bilayer's steps up to 1.7 GPa (arXiv:2609.30491; 5 values, mostly too high; 13% in changes between like cases, with 10 of 10 the right way; mark met); 6% for the splittings at K between the layers of WSe₂ (2 values; 36% in changes between like cases, with 1 of 1 the right way; mark met); 7% for bilayers' shear modes (10 values, mostly too low; 29% in changes between like cases, with 4 of 4 the right way; mark met); 6% for their breathing modes (7 values, mostly too low; 48% in changes between like cases, with 5 of 5 the right way; mark met); 51% for a shear wall's width in WS₂ (Weston et al., arXiv:1911.12664, who don't define it; 1 value, too high; mark missed); 0.3% for hexagonal layers' lattice constants, against their bulk crystals' (11 values, mostly too high; 2.2% in changes between like cases, with 53 of 53 the right way; mark met); 1.6% for the distances between layers' middles, against their bulk crystals' (13 values, mostly too high; 3.4% in changes between like cases, with 67 of 67 the right way; mark met). The marks are our own, and were set beforehand.", "Barriers and binding energies weren't checked against measurements. In an early sample of these bilayers, the bridge's energy differs from the RPA's by 6% (40 cases, and 30% at worst) in r²SCAN+rVV10, and by 77% (40 cases, mostly above, and 124% at worst) in HSE06-D3(BJ). Neither the RPA nor HSE06-D3(BJ) has its own spacings, on which that energy depends steeply.", "The LDA has no long-range dispersion. Its binding energies in an early sample of bilayers differ from r²SCAN+rVV10's by 34% (144 cases, mostly below, and 50% at worst).", "In an early sample, Quantum ESPRESSO differs from VASP by 7% (47 cases, mostly below, and at worst −9.9 against +1.9 mV) in the step, and 11% (56 cases, mostly below, and 18% at worst) in the bridge's energy. Each such percentage is the sum of the differences' sizes over the sum of the values'. A later case can differ by more than the sample's worst.", "A Janus layer's own step differs between the codes through Quantum ESPRESSO's potentials, which were made for PBE. In one MoSSe layer its step is 11% under VASP's with PseudoDojo's and 5% over with SG15's, while harder potentials move VASP's by under 2%.", "Band edges and gaps weren't checked against measurements. These methods' gaps, HSE06's included, are usually under a free layer's quasiparticle gap."], "layers_from_the_bottom": [{"layer": "HfS₂", "structure": "octahedral (T)", "r²SCAN+rVV10": {"own_lattice_constant_A": 3.627, "strain_percent": -0.29, "size_of_its_own_step_V": 0.0}}, {"layer": "PtSSe (S–Pt–Se from the bottom)", "structure": "octahedral (T)", "r²SCAN+rVV10": {"own_lattice_constant_A": 3.607, "strain_percent": 0.28, "size_of_its_own_step_V": 0.737}}], "symmetry": "The two hollow stackings aren't related by symmetry, so they can differ in energy, and their dipoles needn't be opposite.", "lattice_constant_A": {"r²SCAN+rVV10": 3.617, "rev-vdW-DF2": 3.622, "optB86b-vdW": 3.619, "LDA": 3.58}, "binding_energy_in_the_lower_hollow_meV_per_A2": {"r²SCAN+rVV10": 18.65, "LDA": 14.24}, "stackings": {"first hollow": {"sites": "AbC AbC", "spacing_A": {"r²SCAN+rVV10": 2.918, "rev-vdW-DF2": 2.806, "optB86b-vdW": 2.818, "LDA": 2.636}, "potential's_step_mV": {"r²SCAN+rVV10": 599.6, "rev-vdW-DF2": 550.3, "optB86b-vdW": 568.8, "LDA": 488.8, "HSE06-D3(BJ)": 642.6}, "upward_force_left_on_the_upper_layer_eV_per_A_per_cell": {"HSE06-D3(BJ)": -0.118}, "electrons_moved_up_1e12_per_cm2": {"r²SCAN+rVV10": [4.36]}, "shear_mode_of_rigid_layers_per_cm": {"r²SCAN+rVV10": 18.3, "rev-vdW-DF2": 19.9, "optB86b-vdW": 19.6, "LDA": 22.8}, "breathing_mode_of_rigid_layers_per_cm": {"r²SCAN+rVV10": 29.0, "rev-vdW-DF2": 30.4, "optB86b-vdW": 30.0, "LDA": 33.6}, "gap_eV": {"r²SCAN+rVV10": 1.129, "rev-vdW-DF2": 0.745, "rev-vdW-DF2 with spin–orbit coupling": 0.665, "optB86b-vdW": 0.761, "LDA": 0.504, "HSE06": 1.626}, "valence_and_conduction_edges_against_the_vacuum_above_eV": {"r²SCAN+rVV10": [-5.666, -4.537], "rev-vdW-DF2": [-5.541, -4.795], "rev-vdW-DF2 with spin–orbit coupling": [-5.459, -4.794], "optB86b-vdW": [-5.499, -4.738], "LDA": [-5.451, -4.947], "HSE06": [-5.937, -4.311]}, "their_places": {"r²SCAN+rVV10": ["0.25 of the way from Γ to K, with 18% and 82% on the layers from the bottom", "M, with 99% and 1% on the layers from the bottom"], "rev-vdW-DF2 with spin–orbit coupling": ["0.28 of the way from Γ to K, with 17% and 83% on the layers from the bottom", "M, with 99% and 1% on the layers from the bottom"], "HSE06": ["0.24 of the way from Γ to K, with 20% and 80% on the layers from the bottom", "M, with 100% and 0% on the layers from the bottom"]}}, "second hollow": {"sites": "AbC BcA", "energy_over_the_first_hollow_meV_per_cell": {"r²SCAN+rVV10": 19.08, "optB86b-vdW": 27.79, "LDA": 41.8, "HSE06-D3(BJ)": 36.88}, "spacing_A": {"r²SCAN+rVV10": 3.079, "rev-vdW-DF2": 3.004, "optB86b-vdW": 3.011, "LDA": 2.894}, "potential's_step_mV": {"r²SCAN+rVV10": 690.7, "rev-vdW-DF2": 666.5, "optB86b-vdW": 676.0, "LDA": 657.5, "HSE06-D3(BJ)": 734.3}, "upward_force_left_on_the_upper_layer_eV_per_A_per_cell": {"HSE06-D3(BJ)": -0.113}, "electrons_moved_up_1e12_per_cm2": {"r²SCAN+rVV10": [1.44]}, "shear_mode_of_rigid_layers_per_cm": {"r²SCAN+rVV10": 12.8, "rev-vdW-DF2": 12.3, "optB86b-vdW": 12.3, "LDA": 11.8}, "breathing_mode_of_rigid_layers_per_cm": {"r²SCAN+rVV10": 28.7, "rev-vdW-DF2": 29.3, "optB86b-vdW": 29.1, "LDA": 29.8}, "gap_eV": {"r²SCAN+rVV10": 1.276, "rev-vdW-DF2": 0.927, "rev-vdW-DF2 with spin–orbit coupling": 0.846, "optB86b-vdW": 0.933, "LDA": 0.766, "HSE06": 1.782}, "valence_and_conduction_edges_against_the_vacuum_above_eV": {"r²SCAN+rVV10": [-5.712, -4.436], "rev-vdW-DF2": [-5.592, -4.665], "rev-vdW-DF2 with spin–orbit coupling": [-5.514, -4.668], "optB86b-vdW": [-5.55, -4.617], "LDA": [-5.524, -4.758], "HSE06": [-5.991, -4.209]}, "their_places": {"r²SCAN+rVV10": ["0.25 of the way from Γ to K, with 18% and 82% on the layers from the bottom", "M, with 99% and 1% on the layers from the bottom"], "rev-vdW-DF2 with spin–orbit coupling": ["0.28 of the way from Γ to K, with 16% and 84% on the layers from the bottom", "M, with 99% and 1% on the layers from the bottom"], "HSE06": ["0.24 of the way from Γ to K, with 20% and 80% on the layers from the bottom", "M, with 100% and 0% on the layers from the bottom"]}}, "bridge": {"sites": "midway between the hollows", "energy_over_the_first_hollow_meV_per_cell": {"r²SCAN+rVV10": 27.05, "LDA": 42.78, "HSE06-D3(BJ)": 46.63}, "spacing_A": {"r²SCAN+rVV10": 3.115, "LDA": 2.897}, "potential's_step_mV": {"r²SCAN+rVV10": 679.1, "LDA": 634.8, "HSE06-D3(BJ)": 719.1}, "upward_force_left_on_the_upper_layer_eV_per_A_per_cell": {"HSE06-D3(BJ)": -0.11}}, "eclipsed": {"sites": "AbC CaB", "energy_over_the_first_hollow_meV_per_cell": {"r²SCAN+rVV10": 88.39, "optB86b-vdW": 94.89, "LDA": 96.91, "HSE06-D3(BJ)": 147.45}, "spacing_A": {"r²SCAN+rVV10": 3.629, "rev-vdW-DF2": 3.534, "optB86b-vdW": 3.535, "LDA": 3.452}, "potential's_step_mV": {"r²SCAN+rVV10": 784.5, "rev-vdW-DF2": 776.5, "optB86b-vdW": 784.4, "LDA": 797.9, "HSE06-D3(BJ)": 812.5}, "upward_force_left_on_the_upper_layer_eV_per_A_per_cell": {"HSE06-D3(BJ)": -0.094}}}, "sliding_between_the_hollows": {"change_in_the_step_from_the_first_to_the_second_mV": {"r²SCAN+rVV10": 91.0, "rev-vdW-DF2": 116.2, "optB86b-vdW": 107.2, "LDA": 168.7, "HSE06-D3(BJ)": 91.7}, "half_the_change_in_polarisation_pC_per_m": {"r²SCAN+rVV10": 0.403, "rev-vdW-DF2": 0.514, "optB86b-vdW": 0.475, "LDA": 0.747, "HSE06-D3(BJ)": 0.406}, "methods_agree_on_that_change's_sign": "yes", "methods_agree_on_the_lower_hollow": "yes", "barrier_from_the_lower_hollow_meV_per_cell": {"r²SCAN+rVV10": 27.85, "LDA": 46.36}, "barrier_from_the_lower_hollow_meV_per_A2": {"r²SCAN+rVV10": 2.459, "LDA": 4.176}, "barrier_from_the_higher_hollow_meV_per_cell": {"r²SCAN+rVV10": 8.77, "LDA": 4.57}, "largest_shear_stress_out_of_the_lower_hollow_MPa": {"r²SCAN+rVV10": 540.0, "optB86b-vdW": 630.0, "LDA": 863.0}}, "r²SCAN+rVV10_along_the_long_diagonal": {"shift_from_the_eclipsed_stacking_A": [0.0, 1.044, 2.088, 2.61, 3.132, 3.654, 4.176, 5.22], "energy_meV_per_cell": [88.39, 59.0, 0.0, 14.04, 27.05, 25.16, 19.08, 60.78], "spacing_A": [3.629, 3.352, 2.918, 3.012, 3.115, 3.114, 3.079, 3.377], "potential's_step_mV": [784.5, 738.4, 599.6, 638.6, 679.1, 691.4, 690.7, 745.4]}, "r²SCAN+rVV10_structure_in_the_first_hollow": {"cell_A": [[3.1321, -1.8083, 0.0], [3.1321, 1.8083, 0.0], [0.0, 0.0, 23.0]], "fractional_positions": {"S": "0.0000 0.0000 0.3181; 0.6667 0.6667 0.4436; 0.0000 0.0000 0.5705", "Hf": "0.3333 0.3333 0.3808", "Pt": "0.3333 0.3333 0.6233", "Se": "0.6667 0.6667 0.6819"}}, "run_times": ["r²SCAN+rVV10 relaxation in VASP, 13 runs (3 to 6 atoms): 53 to 537 s each on 8 vCPUs (AMD EPYC, Intel Xeon).", "r²SCAN+rVV10 relaxation in VASP, 8 runs (3 to 6 atoms): 103 to 552 s each on 16 vCPUs (AMD EPYC, Intel Xeon).", "r²SCAN+rVV10 single point and bands in VASP, 2 runs (6 atoms): 142 to 162 s each on 16 vCPUs (AMD EPYC, Intel Xeon).", "r²SCAN+rVV10 single points in VASP, 2 runs (6 atoms): 751 to 845 s each on 8 vCPUs (AMD EPYC).", "rev-vdW-DF2 relaxation in VASP, 18 runs (3 to 6 atoms): 31 to 921 s each on 8 vCPUs (AMD EPYC).", "rev-vdW-DF2 single point and bands in VASP, 2 runs (6 atoms): 175 to 189 s each on 8 vCPUs (AMD EPYC).", "rev-vdW-DF2 single point and bands with spin–orbit coupling in VASP, 2 runs (6 atoms): 478 to 744 s each on 16 vCPUs (AMD EPYC).", "rev-vdW-DF2 single points in VASP, 2 runs (6 atoms): 878 to 1,301 s each on 8 vCPUs (AMD EPYC).", "optB86b-vdW relaxation in VASP, 18 runs (3 to 6 atoms): 41 to 1,016 s each on 8 vCPUs (AMD EPYC, Intel Xeon).", "optB86b-vdW single point and bands in VASP, 2 runs (6 atoms): 171 to 197 s each on 8 vCPUs (AMD EPYC).", "optB86b-vdW single points in VASP, 2 runs (6 atoms): 641 to 1,061 s each on 8 vCPUs (AMD EPYC, Intel Xeon).", "LDA relaxation in VASP, 18 runs (3 to 6 atoms): 16 to 1,205 s each on 8 vCPUs (AMD EPYC, Intel Xeon).", "LDA single point and bands in VASP, 2 runs (6 atoms): 132 to 272 s each on 8 vCPUs (AMD EPYC).", "LDA single points in VASP, 2 runs (6 atoms): 328 to 489 s each on 8 vCPUs (AMD EPYC).", "HSE06-D3(BJ) single point in VASP, 4 runs (6 atoms): 1,538 to 5,272 s each on 32 vCPUs (AMD EPYC).", "r²SCAN+rVV10 single points with spin in VASP, 2 runs (6 atoms): 450 to 804 s each on 8 vCPUs (AMD EPYC).", "r²SCAN+rVV10 single points of the layers, together and alone, in VASP, 2 runs (6 atoms): 200 to 211 s each on 8 vCPUs (AMD EPYC, Intel Xeon)."]}